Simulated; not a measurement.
{"formula": "Na2SrVCl6", "space_group": "R3", "property": "magnetic ground state among collinear orders", "method": {"name": "r²SCAN+U+rVV10 (U = 1 eV on V)", "program": "dft", "known_error": "On oxides and halides with a U in our tests, it told rightly whether a magnet has a net moment or is an antiferromagnet in 158 of 184, missed measured ordered moments by 0.3 μB on average, and gave an order to 10 of 11 that really have none. Its competing phases and elements may have used any of our builds. Put on one zero, their energies agreed within 0.13 meV per atom in nine of ten, but about one magnetic run in fifty ended in another state."}, "notes": ["The moments are spins alone, and a site's is that within a sphere whose radius is about 0.4 of its atom's shortest bond.", "In our tests on five chlorides and bromides, the gap in r²SCAN with a U was up to 1.5 eV too narrow."], "caution": "Some of these results are doubtful; see the notes after them.", "structure": {"cell": {"a": 6.855, "c": 18.426}, "sites": [["Na", "3a", 0, 0, 0], ["Na", "3a", 0, 0, 0.4916], ["Sr", "3a", 0, 0, 0.1973], ["V", "3a", 0, 0, 0.6893], ["Cl", "9b", 0.0101, 0.3687, 0.4293], ["Cl", "9b", 0.0432, 0.662, 0.2712]], "relaxed_in": "r²SCAN+U+rVV10 (U = 1 eV on V)", "starting_structure": "a calculated one from the Alexandria database"}, "values": {"magnetic_order": "ferromagnetic", "kind_of_order_is_decided_in_this_method": false, "net_moment_μB_per_formula_unit": 3.0, "magnetisation_T": 0.14, "site_moments_μB": {"V": 2.52}}, "ground_state": {"method": "r²SCAN+U+rVV10", "program": "dft", "energy_above_hull_meV_per_atom": 57}, "notes_on_the_results": {"notes": ["The lowest orders that were compared lie within 1 meV per magnetic atom of each other, so in this method the crystal would order only below about 10 K, if at all, unless other pairs of spins couple more strongly.", "The magnetic order is undecided, since the lowest states are too close to rank with confidence. One of them has opposed spins and no net moment, and the values are for another.", "This is the lowest state found from five collinear starts. With the full k-points, and relaxed only where that promised a gain, the best other state, in which the share of V–V pairs that are opposed is 2/3 at 6.85 Å and 1/3 at 7.31 Å, lies within 0.1 meV per V of it. The gap depends on the order: in r²SCAN+U+rVV10 and on the same k-points, another state, with opposed spins and no net moment, has a gap that is 0.06 eV wider."]}}